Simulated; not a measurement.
{"formula": "ZnWO4", "space_group": "P2/c", "property": "the elastic constants, and the bulk, shear and Young's moduli", "method": {"name": "small strains, starting from the crystal as relaxed in rev-vdW-DF2", "program": "VASP 6.6.1", "run_in": "rev-vdW-DF2", "as_run": ["VASP strained the relaxed crystal, in rev-vdW-DF2."], "in_general": "The cell is strained slightly along each independent direction, its atoms are relaxed, and the elastic constants are read from the stresses, in the ground state's own method and magnetic order. The moduli are Hill's means for a dense polycrystal at 0 K. They say how a perfect crystal gives at first, and nothing of when it yields or breaks. Our DFT code, VASP or ABINIT gives the forces and stresses, and our own scripts fit the constants to them. Outside our DFT code they also relax the atoms, and they correct VASP's stress for its cutoff."}, "notes": ["VASP strained the relaxed crystal, in rev-vdW-DF2."], "structure": {"cell": {"a": 4.692, "b": 5.758, "c": 4.941, "beta": 90.61}, "sites": [["Zn", "2e", 0, 0.1797, 0.25], ["W", "2f", 0.5, 0.6815, 0.25], ["O", "4g", 0.2435, 0.124, 0.597], ["O", "4g", 0.283, 0.3947, 0.0642]], "relaxed_in": "rev-vdW-DF2", "starting_structure": "a measured one from the Crystallography Open Database"}, "values": {"bulk_modulus_in_GPa": 148, "shear_modulus_in_GPa": 52, "Young's_modulus_in_GPa": 140}, "notes_on_the_results": {"notes": ["Elastic constants in GPa (atoms relaxed under strains of about 1%, x along a and y in the plane of a and b): C₁₁ = 220, C₁₂ = 104, C₁₃ = 115, C₂₂ = 200, C₂₃ = 113, C₃₃ = 278, C₄₄ = 65.4, C₅₅ = 68.2, C₆₆ = 25.4, C₁₅ = 13.0, C₂₅ = 12.4, C₃₅ = 7.5, C₄₆ = −2.1.", "A polycrystal, by Hill's mean: bulk modulus 148 GPa, shear modulus 52.2 GPa, Young's modulus 140 GPa, Poisson's ratio 0.34."]}, "run_times": {"this_calculation": ["The learned potential PET-OMat, finite-difference Hessian to precondition DFT's relaxation, 9 runs (12 atoms): 9 to 12 s each on 4 vCPUs (AMD EPYC), summing to 96 s.", "VASP, rev-vdW-DF2 relaxation in a fixed cell for the elastic constants, 9 runs (12 atoms, 150 k-points): from 2.8 min (2 steps) to 9.2 min (5 steps) on 16 vCPUs, summing to 52 min.", "Together these used 14 vCPU-hours."]}}